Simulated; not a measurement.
{"formula": "Pb3Zr2TiO9", "space_group": "Cm", "property": "Pockels effect", "method": {"name": "r²SCAN perturbation theory for χ⁽²⁾, the Raman tensors, the Born charges and the vibrations at Γ, in a clamped cell at 0 K and at low optical frequency", "program": "The DFT code, with our own scripts for combining those by Veithen, Gonze and Ghosez's formula", "known_error": "In our tests on ten bulk crystals with gaps over 1.5 eV in r²SCAN, a main entry was typically 16% from the measured one and 0.6 to 1.3 times it, but three or four times off against films of AlN and GaN, and other entries were rougher."}, "notes": ["r is in Voigt's notation, with x, y and z along a, b and c. Symmetry gives the entries that aren't listed, and all change sign in the inverted crystal.", "Each largest value is over all polarisations of the light and directions of the field. The field's sense, which isn't given, is the one that makes r positive, and its parts' signs follow that.", "A field E changes the refractive index n by −n³rE/2.", "The electrons' and the ions' parts are given for the six largest entries only.", "Where a cation has a lone pair, as Pb, Bi and Sn can, r²SCAN can greatly overstate the polar distortion, as it did in PbTiO₃ and Sn₂P₂S₆.", "The values leave out spin–orbit coupling.", "The remaining notes are on the crystal's structure and ground state.", "In a wide-gap oxide of Ti, V, Nb, Ta, Mo or W, the gap in r²SCAN is typically 0 to 15% below the measured edge of absorption, by our tests.", "With spin–orbit coupling a gap in r²SCAN is usually too narrow, so it needn't be nearer the real one than the gap without."], "structure": {"cell": {"a": 5.96, "b": 5.84, "c": 12.179, "beta": 90.65}, "sites": [["Pb", "2a", 0, 0, 0], ["Pb", "2a", 0.0036, 0, 0.3425], ["Pb", "2a", 0.0024, 0, 0.6864], ["Zr", "2a", 0.4472, 0, 0.1843], ["Zr", "2a", 0.4486, 0, 0.5276], ["Ti", "2a", 0.4715, 0, 0.8564], ["O", "2a", 0.3997, 0, 0.0159], ["O", "2a", 0.403, 0, 0.7053], ["O", "2a", 0.4046, 0, 0.3602], ["O", "4b", 0.1586, 0.2517, 0.8633], ["O", "4b", 0.1656, 0.2363, 0.1965], ["O", "4b", 0.1679, 0.2369, 0.5393]], "relaxed_in": "r²SCAN", "starting_structure": "a calculated one from the Materials Project"}, "values": {"largest_r_pm_per_V": 15.3, "largest_n3r_pm_per_V": 197, "largest_n3r_over_the_permittivity_along_the_field_pm_per_V": 6.27, "of_the_largest_r": {"light_polarised": "at θ = 33° from z and φ = 180° from x", "field": "at θ = 17° from z and φ = 180° from x", "electrons_part_pm_per_V": 1.23, "ions_part_pm_per_V": 14.0, "clamped_permittivity_along_the_field": 57.2, "vibrations_that_give_most": [{"frequency_cm-1": 76, "part_pm_per_V": 6.33, "kinetic_energy": "42% on O, 39% on Pb and 15% on Zr"}, {"frequency_cm-1": 267, "part_pm_per_V": 2.27, "kinetic_energy": "71% on O, 18% on Ti and 10% on Zr"}, {"frequency_cm-1": 213, "part_pm_per_V": 2.22, "kinetic_energy": "50% on Zr and 43% on O"}]}, "of_the_largest_n3r_over_the_permittivity": {"light_polarised": "at θ = 39° from z and φ = 179° from x", "field": "at θ = 59° from z and φ = 180° from x", "refractive_index": 2.332, "r_pm_per_V": 11.5, "electrons_part_pm_per_V": 1.34, "ions_part_pm_per_V": 10.2, "clamped_permittivity_along_the_field": 23.3, "vibrations_that_give_most": [{"frequency_cm-1": 267, "part_pm_per_V": 2.77, "kinetic_energy": "71% on O, 18% on Ti and 10% on Zr"}, {"frequency_cm-1": 344, "part_pm_per_V": 1.2, "kinetic_energy": "62% on O and 37% on Ti"}]}, "r_pm_per_V": {"r53": 10.6, "r11": 10.0, "r33": -8.08, "r23": -5.6, "r42": -5.02, "r31": 4.03, "r13": 2.57, "r51": 1.59, "r62": 1.56, "r21": 0.71}, "electrons_parts_pm_per_V": {"r53": 0.9, "r11": 0.99, "r33": -0.25, "r23": -0.32, "r42": -0.32, "r31": 0.84}, "ions_parts_pm_per_V": {"r53": 9.75, "r11": 9.04, "r33": -7.83, "r23": -5.27, "r42": -4.7, "r31": 3.19}, "refractive_indices_for_light_polarised": {"at θ = 70° from z and φ = 180° from x": 2.308, "at θ = 20° from z and φ = 0° from x": 2.402, "along b": 2.417}}, "ground_state": {"method": "r²SCAN", "program": "dft", "energy_above_hull_meV_per_atom": 32, "magnetic_order": "none"}, "notes_on_the_results": {"notes": ["The electrons' response keeps r²SCAN's own gap, which is about 3.3 eV on its k-mesh, though a mesh can miss the band edges. The cell is clamped, as above its acoustic resonances, so the part that a piezoelectric strain adds is left out.", "The product n³r is largest for about the same light and field as r."]}, "run_times": {"this_property": ["r²SCAN DFPT Raman tensors and χ⁽²⁾ with their ground state (15 atoms, 32 k-points, 192-point k-mesh for the density and further k-points of its own for the field's response): 2.4 min on 16 vCPUs (AMD EPYC).", "r²SCAN DFPT Γ-point phonons, permittivity and Born charges with their ground state (15 atoms, 50 k-points, further k-points of its own for the field's response): 44 s on 16 vCPUs (AMD EPYC).", "r²SCAN DFPT Γ-point phonons with their ground state (15 atoms, 192 k-points): 1.7 min on 16 vCPUs (AMD EPYC).", "Together these used 77 vCPU-minutes."]}}